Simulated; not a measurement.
{"formula": "FeCoAl2", "space_group": "P4/mmm", "property": "Bader charges", "method": {"name": "r²SCAN, with Bader's analysis of the density", "program": "our DFT code", "known_error": "In our tests on over 100 crystals, our DFT code's and VASP's mean charges of an element differed by 0.01 e in the median, and by about 0.3 e at most, in perchlorates, where our DFT code's match a calculation with all the electrons."}, "notes": ["A Bader charge is not an oxidation state: in a salt it's usually smaller, and in an alloy it also counts how the atoms share the space.", "Our own script averages the atoms' charges, and gives any maximum of the density on a bond between two like atoms of a non-metal or metalloid to those atoms.", "Electrons between the atoms, as in an electride, count as an atom's unless the density has a maximum there.", "The remaining notes are on the crystal's structure and ground state.", "r²SCAN puts the magnetic metals Cr, Fe and Co too low in energy beside many of their compounds, so one that has been made can seem unstable, most of all where that element is among its competing phases.", "r²SCAN can give a metal moments that are too large, or that the real one lacks, and can choose the wrong order."], "values": {"mean_charges_e": {"Fe": -1.36, "Co": -2.22, "Al": 1.79}, "mean_basin_volumes_Å3": {"Fe": 17.2, "Co": 18.5, "Al": 6.0}}, "structure": {"cell": {"a": 2.781, "c": 6.177}, "sites": [["Fe", "1a", 0, 0, 0], ["Co", "1b", 0, 0, 0.5], ["Al", "2h", 0.5, 0.5, 0.2642]], "relaxed_in": "r²SCAN", "starting_structure": "a calculated one from the Alexandria database"}, "ground_state": {"method": "r²SCAN", "program": "our DFT code", "energy_above_hull_meV_per_atom": 15, "magnetic_order": "antiferromagnetic"}, "run_times": {"this_property": ["Our DFT code, r²SCAN single point with Bader charges (8 atoms, 968 k-points, spin-polarised): 39 s on 4 vCPUs (AMD EPYC)."]}}